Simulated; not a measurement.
{"formula": "La2Rh4PtGe3", "space_group": "P-4m2", "property": "relaxed structure and formation energy", "method": {"name": "r²SCAN", "program": "dft", "known_error": "On alloys and other crystals with few anions or none in our tests, it missed measured formation enthalpies by 0.05 eV per atom and volumes by 1.5% on average. Its competing phases and elements may have used any of our builds. Put on one zero, their energies agreed within 0.13 meV per atom in nine of ten, but about one magnetic run in fifty ended in another state."}, "notes": ["A learned potential took the relaxation's first steps, and DFT finished it. No distortion of lower symmetry was looked for, except any that an order of spins or orbitals brings, so the crystal may be unstable against one.", "The values with spin–orbit coupling rest on a further run, with no atom moved. All the others leave it out.", "The hull is built from a list of measured and predicted phases of these elements, in the same method. Most of those were relaxed by a learned potential and then loosely by DFT, which in a few left the potential's cell as it was.", "In our tests the cohesive energies of 22 transition metals missed by 0.4 eV per atom on average, and a compound carries its elements' errors in proportion.", "The states at the Fermi level are averaged over about 0.1 eV.", "A label such as Rh1 counts that element's sites, in the structure's order.", "The formation energy is relative to double hcp La, fcc Rh, fcc Pt and diamond Ge.", "Our list of phases has no other structure of this formula, so none was compared."], "structure": {"cell": {"a": 4.233, "c": 10.458}, "sites": [["La", "2g", 0, 0.5, 0.2579], ["Rh", "1a", 0, 0, 0], ["Rh", "1b", 0.5, 0.5, 0], ["Rh", "2g", 0, 0.5, 0.6463], ["Pt", "1c", 0.5, 0.5, 0.5], ["Ge", "1d", 0, 0, 0.5], ["Ge", "2g", 0, 0.5, 0.8779]], "relaxed_in": "r²SCAN", "before_relaxation": {"source": "a calculated one from the Alexandria database", "space_group": "P-4m2", "cell": {"a": 4.252, "c": 10.552}, "sites": [["La", "2g", 0, 0.5, 0.2566], ["Rh", "1a", 0, 0, 0], ["Rh", "1b", 0.5, 0.5, 0], ["Rh", "2g", 0, 0.5, 0.6468], ["Pt", "1c", 0.5, 0.5, 0.5], ["Ge", "1d", 0, 0, 0.5], ["Ge", "2g", 0, 0.5, 0.8772]]}}, "values": {"formation_energy_eV_per_atom": -0.866, "energy_above_hull_meV_per_atom": 102, "cohesive_energy_eV_per_atom": 5.56, "band_gap_eV": 0.0, "states_at_fermi_level_per_eV_per_atom": 0.56, "unenhanced_sommerfeld_coefficient_mJ_per_K2_per_mol_of_atoms": 1.33, "density_g_per_cm3": 9.77, "volume_Å3_per_atom": 18.74, "magnetic_order": "none", "formation_energy_with_spin_orbit_eV_per_atom": -0.862, "band_gap_with_spin_orbit_eV": 0.0, "states_at_fermi_level_with_spin_orbit_per_eV_per_atom": 0.57, "dimensions_of_bonding": 3, "is_polar": false, "nearest_neighbours_Å": {"Rh–Ge": 2.42, "Rh–Pt": 2.61, "La–Rh": 3.16}, "neighbours": {"La": "8 Rh (4 at 3.16 and 4 at 3.43 Å), 2 Pt at 3.30 Å and 6 Ge (2 at 3.30 and 4 at 3.31 Å) [1 more Ge at 3.97 Å]", "Rh1 and Rh2": "4 Ge at 2.47 Å, 4 Rh at 2.99 Å and 4 La at 3.43 Å", "Rh3": "3 Ge (1 at 2.42 and 2 at 2.61 Å), 2 Pt at 2.61 Å and 4 La at 3.16 Å", "Pt": "4 Rh at 2.61 Å, 4 Ge at 2.99 Å and 4 La at 3.30 Å [distorted cuboctahedron]", "Ge1": "4 Rh at 2.61 Å, 4 Pt at 2.99 Å and 4 La at 3.30 Å [distorted cuboctahedron]", "Ge2": "5 Rh (1 at 2.42 and 4 at 2.47 Å) and 4 La at 3.31 Å [1 more La at 3.97 Å]"}, "shortest_distances_of_other_pairs_Å": {"Ge–Ge": 3.93}, "lowest_mixture_of_other_formulas": [{"formula": "LaRh3Ge2", "space_group": "Imma", "share_of_atoms": 0.75, "formation_energy_eV_per_atom": -0.911, "structure_is_by_analogy": true}, {"formula": "La3Rh2Pt2Ge4", "space_group": "Immm", "share_of_atoms": 0.138, "formation_energy_eV_per_atom": -1.115, "structure_is_from": "OQMD"}, {"formula": "La7Pt16", "space_group": "I-42m", "share_of_atoms": 0.086, "formation_energy_eV_per_atom": -1.148, "structure_is_by_analogy": true}, {"formula": "La3Pt4", "space_group": "R-3", "share_of_atoms": 0.026, "formation_energy_eV_per_atom": -1.23, "structure_is_from": "the Materials Project"}], "energy_above_that_mixture_meV_per_atom": 102}, "notes_on_the_results": {"notes": ["No lower state came from starting with parallel or opposed spins."]}, "run_times": {"relaxation_and_ground_state": ["The learned potential PET-MAD, first guess at the structure, which DFT may not use (10 atoms): 15 s on 4 vCPUs (AMD EPYC).", "r²SCAN single point, 8 runs (10 atoms): from 19 s (216 k-points, light settings) to 55 s (196 k-points, spin-polarised, light settings) on 4 vCPUs (Intel Xeon), summing to 4.8 min.", "r²SCAN single point, 4 runs (20 atoms, spin-polarised, light settings): from 22 s (98 k-points) to 77 s (108 k-points) on 16 vCPUs (Intel Xeon), summing to 3.0 min.", "r²SCAN relaxation (10 atoms, 196 k-points, 6 steps): 55 s on 4 vCPUs (Intel Xeon).", "r²SCAN single point with band energies (10 atoms, 256 k-points, bands at 126 k-points): 35 s on 16 vCPUs (Intel Xeon).", "r²SCAN single point with density of states (10 atoms, 147 k-points, 1,176-point k-mesh for the density of states): 53 s on 4 vCPUs (Intel Xeon).", "r²SCAN+SOC single point with density of states (10 atoms, 147 k-points, 1,176-point k-mesh for the density of states): 55 s on 16 vCPUs (Intel Xeon).", "Together these used 1.7 vCPU-hours."]}}